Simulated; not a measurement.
{"formula": "CsKC2", "space_group": "Pnma", "property": "relaxed structure and formation energy", "method": {"name": "r²SCAN", "program": "dft", "known_error": "On alloys and other crystals with few anions or none in our tests, it missed measured formation enthalpies by 0.05 eV per atom and volumes by 1.5% on average. Its competing phases and elements may have used any of our builds. Put on one zero, their energies agreed within 0.13 meV per atom in nine of ten, but about one magnetic run in fifty ended in another state."}, "notes": ["The hull is built from a list of measured and predicted phases of these elements, in the same method. Most of those were relaxed by a learned potential and then loosely by DFT, which in a few left the potential's cell as it was.", "The formation energy is relative to bcc Cs, bcc K and graphite.", "Our list of phases has no other structure of this formula, so none was compared.", "The gap in r²SCAN is typically 20 to 30% too narrow, by our tests."], "structure": {"cell": {"a": 8.251, "b": 5.966, "c": 8.858}, "sites": [["Cs", "4c", 0.0155, 0.25, 0.183], ["K", "4c", 0.1392, 0.25, 0.5948], ["C", "8d", 0.2203, 0.6445, 0.4027]], "relaxed_in": "r²SCAN", "before_relaxation": {"source": "a calculated one from the Materials Project", "space_group": "Pnma", "cell": {"a": 8.217, "b": 5.892, "c": 9.216}, "sites": [["Cs", "4c", 0.014, 0.25, 0.1799], ["K", "4c", 0.1443, 0.25, 0.5801], ["C", "8d", 0.2267, 0.6425, 0.3904]]}}, "values": {"formation_energy_eV_per_atom": 0.142, "energy_above_hull_meV_per_atom": 189, "cohesive_energy_eV_per_atom": 4.05, "band_gap_eV": 3.88, "gap_is_direct": true, "least_direct_gap_eV": 3.88, "density_g_per_cm3": 2.99, "volume_Å3_per_atom": 27.25, "magnetic_order": "none", "dimensions_of_bonding": 3, "is_polar": false, "nearest_neighbours_Å": {"C–C": 1.26, "K–C": 2.98, "Cs–C": 3.36}, "neighbours": {"Cs": "6 C (2 at 3.36, 2 at 3.47 and 2 at 3.49 Å)", "K": "6 C (2 at 2.98 and 4 at 3.03 Å)", "C": "1 C at 1.26 Å, 3 K (1 at 2.98 and 2 at 3.03 Å) and 3 Cs (1 at 3.36, 1 at 3.47 and 1 at 3.49 Å)"}, "shortest_distances_of_other_pairs_Å": {"Cs–K": 3.79}, "lowest_mixture_of_other_formulas": [{"formula": "CsC8", "space_group": "Fddd", "share_of_atoms": 0.562, "formation_energy_eV_per_atom": -0.08, "structure_is_by_analogy": true}, {"formula": "Cs2K", "space_group": "I4/mmm", "share_of_atoms": 0.281, "formation_energy_eV_per_atom": -0.007, "structure_is_from": "Alexandria"}, {"formula": "K", "share_of_atoms": 0.156}], "energy_above_that_mixture_meV_per_atom": 189}, "notes_on_the_results": {"notes": ["DFT reaches this structure both by itself and after a learned potential has taken the relaxation's first steps. No distortion of lower symmetry was looked for, except any that an order of spins or orbitals brings, so the crystal may be unstable against one.", "No moments survive from a start with parallel spins.", "The band gap is direct, at a point near k = (0.04, 0.46, 0.29). The valence bands are as high at the zone-boundary point k = (0, 0.5, 0.5), to within 0.01 eV. Here k is in the reciprocal axes of the conventional cell."]}, "run_times": {"relaxation_and_ground_state": ["r²SCAN single point, 3 runs (16 atoms): from 15 s (90 k-points) to 18 s (24 k-points, spin-polarised) on 4 vCPUs (AMD EPYC), summing to 50 s.", "r²SCAN relaxation, 2 runs (16 atoms): 14 s (16 k-points, 4 steps) and 18 s (24 k-points, 5 steps) on 4 vCPUs (AMD EPYC).", "r²SCAN single point with band energies (16 atoms, 24 k-points, bands at 37 k-points): 9 s on 16 vCPUs (AMD EPYC).", "r²SCAN single point with band energies, 2 runs (16 atoms, 24 k-points): 12 s (bands at 10 k-points) and 17 s (bands at 17 k-points) on 4 vCPUs (AMD EPYC).", "Together these used 9.8 vCPU-minutes."]}}